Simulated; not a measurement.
{"formula": "SrCaSn", "space_group": "Pnma", "property": "doping limits", "method": {"name": "r²SCAN supercells of the charged native defects, at one k-point, corrected for their size, and set against HSE06's band edges", "program": "VASP 6.6.1, with our DFT code for the band edges and the permittivity, and pydefect 0.10.1 for the correction", "known_error": "Where two crystals' limits differed by 0.75 eV or more, the one with the lower value had reached the higher measured carrier density in 26 of 26 p-type pairs, mostly against three oxides, and 36 of 47 n-type ones, and in wide gaps the limits can be too hopeful by 0.7 eV or more."}, "notes": ["The limits are from vacancies of Sr, Ca and Sn; interstitial Sr, Ca and Sn; the antisites Sn on Sr, Sn on Ca, Sr on Sn and Ca on Sn. Net charges are in brackets, with any spin. With its electrons paired, each is taken at its usual charges, or, if it has none, at growing charges of both signs, up to one that is too great for it, and beyond 4 only as far as its ions' full charges lead. Unpaired electrons are tried where one of those states has a level for them. A listed state needn't be the defect's stable one anywhere in the gap, and at a high charge may include carriers that the host traps beside it. The supercell has 48 atoms, and its images lie 12.8 Å apart. There, at one mean-value k-point, away from Γ, VASP relaxed 105 defect structures with PBEsol, and then, with r²SCAN, each defect's best at each charge that it held. A relaxation stops, often at its first step in the second functional, once it is predicted to gain under 4 meV more in the first or 8 meV in the second, and that gain is counted. One that runs out of steps may have up to 50 meV left. The size correction (after Kumagai and Oba) uses a static permittivity of 22 to 23 by axis.", "A limit is the Fermi level at which the first of these native defects costs nothing, and says nothing of whether a dopant dissolves or is shallow."], "structure": {"cell": {"a": 8.455, "b": 5.17, "c": 9.609}, "sites": [["Sr", "4c", 0.0211, 0.25, 0.1821], ["Ca", "4c", 0.1488, 0.25, 0.5714], ["Sn", "4c", 0.2652, 0.25, 0.8916]], "relaxed_in": "r²SCAN", "starting_structure": "a measured one from the Crystallography Open Database"}, "values": {"host_band_gap_eV": 0.67, "p_type_limit_above_valence_band_eV": -0.6, "n_type_limit_below_conduction_band_eV": -0.77, "growth_for_these_limits": "the best for each doping"}, "ground_state": {"method": "r²SCAN", "program": "our DFT code", "energy_above_hull_meV_per_atom": 0, "magnetic_order": "none"}, "notes_on_the_results": {"notes": ["Aligned by the mean electrostatic potential, HSE06's valence-band top lies 0.08 eV below r²SCAN's, and its conduction-band bottom 0.01 eV below r²SCAN's, whose gap is 0.59 eV with the supercell's settings. These values leave out spin–orbit coupling, which narrows the ground state's gap by 0.04 eV. The chemical potentials are bounded by the crystal's competing phases, calculated in our DFT code with r²SCAN at 0 K. Any lower form of its own formula is ignored.", "p-type limit: −0.60 eV, counted from the valence-band top into the gap, and so inside the band. Only with the Fermi level there would the Sn vacancy (3+, spin 1/2) and Sn on Ca (2+) cost nothing. This is in the growth that favours p-type doping most, with chemical potentials, counted from the elements at 0 K, of −0.81 eV for Sr, −0.65 eV for Ca and −0.96 eV for Sn, in equilibrium with solid SrCa₃Sn₂ from Alexandria. The limit depends on how stable solid SrCa₃Sn₂ really is, for which only a predicted structure was used.", "In that growth, with the Fermi level at the valence-band top, the formation energies, in the order in which the donors would pin it, are 1.80 eV for the Sn vacancy (3+, spin 1/2), 1.20 eV for Sn on Ca (2+), 2.86 eV for interstitial Sn (4+), 1.46 eV for the Sn vacancy (2+), 2.29 eV for interstitial Sn (3+, spin 1/2), 1.75 eV for interstitial Ca (2+), 3.88 eV for Ca on Sn (4+), 1.99 eV for interstitial Sn (2+), 4.18 eV for Sr on Sn (4+), 1.15 eV for Sn on Ca (+, spin 1/2), 2.36 eV for interstitial Sr (2+), 3.63 eV for Ca on Sn (3+, spin 1/2), 3.91 eV for Sr on Sn (3+, spin 1/2), 3.58 eV for Ca on Sn (2+, spin 1), 1.85 eV for the Sn vacancy (+, spin 1/2), 2.01 eV for interstitial Sn (+, spin 1/2), 4.07 eV for Sr on Sn (2+, spin 1), 3.85 eV for Ca on Sn (+, spin 1/2) and 4.41 eV for Sr on Sn (+, spin 3/2). Where a defect costs more at a greater charge, by these energies it never takes that charge with the Fermi level in the gap. Around the Sn vacancy (3+, spin 1/2), its 4 nearest Ca (at first 3.19 to 3.26 Å away) move about 0.1 Å outwards, and its 5 nearest Sr (at first 3.47 to 3.74 Å away) move about 0.2 Å outwards.", "n-type limit: −0.77 eV, counted from the conduction-band bottom into the gap, and so inside the band. Only with the Fermi level there would the Ca vacancy (2−) cost nothing. This is in the growth that favours n-type doping most, with chemical potentials, counted from the elements at 0 K, of 0.00 eV for Sr, 0.00 eV for Ca and −2.42 eV for Sn, in equilibrium with elemental Ca and elemental Sr.", "In that growth, with the Fermi level at the conduction-band bottom, the formation energies, in the order in which the acceptors would pin it, are 1.54 eV for the Ca vacancy (2−), 1.78 eV for the Sr vacancy (2−), 4.21 eV for Ca on Sn (4−), 4.79 eV for Sr on Sn (4−), 4.89 eV for Sn on Sr (4−), 5.12 eV for Sn on Ca (4−), 2.62 eV for Ca on Sn (2−, spin 1), 4.44 eV for Sn on Ca (3−, spin 1/2), 4.50 eV for Sn on Sr (3−, spin 1/2), 3.73 eV for Sr on Sn (2−), 3.77 eV for interstitial Sn (2−), 3.98 eV for Sn on Ca (2−), 4.04 eV for Sn on Sr (2−), 2.27 eV for Ca on Sn (−, spin 3/2), 2.92 eV for Sr on Sn (−, spin 1/2), 3.75 eV for Sn on Ca (−, spin 1/2), 3.78 eV for interstitial Sn (−, spin 1/2) and 4.03 eV for Sn on Sr (−, spin 1/2). Where a defect costs more at a greater charge, by these energies it never takes that charge with the Fermi level in the gap. Around the Ca vacancy (2−), its 4 nearest Sn (at first 3.19 to 3.26 Å away) move about 0.1 Å outwards, its 3 nearest Sr (at first 3.79 to 3.89 Å away) move about 0.25 Å inwards, and its 2 nearest Ca (at first 3.86 Å away) move about 0.05 Å inwards.", "The Sn vacancy (4+), Sn on Sr (2+), Sn on Sr (+), Sn on Ca (4+), Sn on Ca (3+), Sr on Sn (6+), Sr on Sn (5+), Ca on Sn (6+) and Ca on Sn (5+) are left out, since each doesn't hold that charge here, and takes electrons from the valence band or from distant atoms. The Sn vacancy (4−), the Sn vacancy (2−), the Sn vacancy (3−), the Sn vacancy (−), interstitial Sn (4−), interstitial Sn (3−), Sn on Sr (6−), Sn on Sr (5−), Sn on Ca (6−), Sn on Ca (5−), Sr on Sn (3−), Sr on Sn (5−) and Ca on Sn (3−) are left out, since each doesn't hold that charge here, and gives electrons to the conduction band or to distant atoms. Whether a defect holds a charge was tested only in PBEsol or r²SCAN, so a state that is left out might be held with the Fermi level between r²SCAN's band edge and HSE06's. The p-type limit lies beyond r²SCAN's own band edge, so such a state could pin the Fermi level sooner. A hole or an electron in a wide orbital that is made of a band's own states is taken to move with that band's edge from r²SCAN to HSE06. The formation energies above include that change, which is 0.08 eV for the Sn vacancy (3+, spin 1/2), 0.17 eV for interstitial Sn (4+), 0.17 eV for Sn on Ca (2+), 0.08 eV for Ca on Sn (3+, spin 1/2), −0.01 eV for Sn on Ca (4−), −0.01 eV for Sn on Ca (−, spin 1/2), −0.01 eV for Sn on Ca (3−, spin 1/2), −0.03 eV for Sr on Sn (2−), −0.04 eV for Sr on Sn (4−) and −0.04 eV for Ca on Sn (4−). Far inside a band, a charge state that wasn't calculated can form first. So may one that the defect doesn't hold at the band's edge. Such a limit can therefore be too hopeful, by up to about 1 eV.", "The remaining notes are on the crystal's structure and ground state.", "At its size, the gap in r²SCAN is typically 20 to 40% too narrow, by our tests, and can be under half the real one."]}, "run_times": {"this_property": ["Our DFT code, r²SCAN single point, 2 runs (12 atoms): 11 s (24 k-points) and 19 s (90 k-points) on 4 vCPUs (AMD EPYC).", "Our DFT code, HSE06 single point with band energies (12 atoms, 54 k-points, bands at 4 k-points): 2.5 min on 32 vCPUs (AMD EPYC).", "Our DFT code, r²SCAN single point with band energies (12 atoms, 54 k-points, bands at 4 k-points): 13 s on 4 vCPUs (AMD EPYC).", "Our DFT code, r²SCAN DFPT Γ-point phonons, permittivity and Born charges with their ground state (12 atoms, 90 k-points, further k-points of its own for the field's response): 2.3 min on 16 vCPUs (AMD EPYC).", "pydefect, finite-size charge corrections, 148 runs: 2 to 4 s each on 4 vCPUs (AMD EPYC), summing to 6.2 min.", "Its runs, timed or not, include those on the perfect crystal, and any on an element, but not those behind its hull of competing phases."]}}